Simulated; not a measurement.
{"formula": "La2Pd4ZnSb3", "space_group": "P-4m2", "property": "Mössbauer parameters", "of": {"nucleus": "121Sb"}, "method": {"name": "r²SCAN", "program": "dft", "known_error": "In our tests its isomer shifts missed 16 measured ones by 0.5 mm/s on average, and its quadrupole couplings missed 83 measured ones of various elements, three of them Sb's, by 10% in the median."}, "notes": ["The parameters are for atoms at rest. Velocities are for the γ ray of 37.13 keV. The coupling is eQVzz, for the ground level's tabulated quadrupole moment Q of −543 mb (Stone, IAEA, INDC(NDS)-0833, 2021). A site's number counts its element's sites in the structure's order.", "The isomer shift is against InSb, from the density at the nucleus by a straight line that is fitted to the measured shifts of 16 sites. In our tests that line put InSb itself at +0.47 mm/s, and not at zero. How well it ranks similar crystals hasn't been tested.", "Spin–orbit coupling is left out, which can move the gradients at and beside Sb. In our tests it moved some heavy elements' by next to nothing, and Bi's in Bi₂Se₃ by over half.", "Where the asymmetry is near 1, the signs and Vzz's axis say little."], "structure": {"cell": {"a": 4.535, "c": 10.639}, "sites": [["La", "2g", 0, 0.5, 0.2453], ["Pd", "1a", 0, 0, 0], ["Pd", "1b", 0.5, 0.5, 0], ["Pd", "2g", 0, 0.5, 0.6204], ["Zn", "1c", 0.5, 0.5, 0.5], ["Sb", "1d", 0, 0, 0.5], ["Sb", "2g", 0, 0.5, 0.8649]], "relaxed_in": "r²SCAN", "starting_structure": "a calculated one from the Alexandria database"}, "values": {"sites": {"Sb1": {"isomer_shift_mm_per_s": 1.8, "quadrupole_coupling_mm_per_s": 4.22, "Vzz_1e21_V_per_m2": -9.62, "asymmetry": 0, "Vzz_axis": "along c"}, "Sb2": {"isomer_shift_mm_per_s": 1.86, "quadrupole_coupling_mm_per_s": -2.34, "Vzz_1e21_V_per_m2": 5.33, "asymmetry": 0.88, "Vzz_axis": "along c (towards a neighbouring Pd)"}}, "mean_isomer_shift_mm_per_s": 1.84}, "ground_state": {"method": "r²SCAN", "program": "dft", "energy_above_hull_meV_per_atom": 28, "magnetic_order": "none"}, "notes_on_the_results": {"notes": ["By Löwdin's projections, Sb1's valence shell holds 1.55 s and 3.76 p electrons, of which the p orbital along the axis of Vzz holds 1.26 electrons, and the two across it 1.25 each on average; Sb2's valence shell holds 1.52 s and 3.63 p electrons, of which the p orbital along the axis of Vzz holds 1.17 electrons, and the two across it 1.23 each on average. These counts move charge from anions to cations, so they compare only between sites with like neighbours, and to about 0.03 electron. In our tests an imbalance of under 0.2 electron followed the gradient poorly. In a few test crystals an s electron was worth about −19 mm/s of shift, and a p electron +1."]}, "run_times": {"this_property": ["r²SCAN single point with electric field gradients (10 atoms, 1,800 k-points): 33 s on 16 vCPUs (AMD EPYC).", "r²SCAN single point with electric field gradients (10 atoms, 800 k-points): 64 s on 4 vCPUs (AMD EPYC).", "r²SCAN single point (10 atoms, 384 k-points): 42 s on 4 vCPUs (AMD EPYC).", "Together these used 16 vCPU-minutes."]}}